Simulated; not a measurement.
{"formula": "C15H11F2NO", "space_group": "P-1", "property": "effective masses", "method": {"name": "r²SCAN+rVV10 without spin–orbit coupling or phonons, as the bare bands' conductivity masses, averaged over each edge's carriers at 300 K", "program": "The DFT code and BoltzTraP2 26.3.1"}, "notes": ["A carrier's mass is the harmonic mean over directions.", "The distance to the next band is the least at one k-point, among the states within 0.1 eV of the edge.", "A density-of-states mass gives the effective density of states at 300 K, and can lie under the conductivity mass where a band isn't parabolic.", "Coordinates of k are in the reciprocal axes of the conventional cell.", "The remaining notes are on the crystal's structure and ground state.", "In a crystal of molecules, the gap in r²SCAN+rVV10 was typically 35 to 45% narrower than by G₀W₀ in our tests."], "structure": {"cell": {"a": 6.742, "b": 8.328, "c": 10.162, "alpha": 89.5, "beta": 95.76, "gamma": 95.35}, "sites": [["C", "2i", -0.0024, 0.0829, 0.1745], ["C", "2i", 0.0242, 0.1908, 0.3964], ["C", "2i", 0.0694, 0.7386, 0.4971], ["C", "2i", 0.062, 0.2991, 0.63], ["C", "2i", 0.0865, 0.8447, 0.7258], ["C", "2i", 0.1948, 0.0408, 0.1979], ["C", "2i", 0.2256, 0.1532, 0.4179], ["C", "2i", 0.2817, 0.3317, 0.6063], ["C", "2i", 0.3072, 0.0737, 0.3172], ["C", "2i", 0.3056, 0.5859, 0.0468], ["C", "2i", 0.312, 0.4709, 0.1454], ["C", "2i", 0.4218, 0.3609, 0.7305], ["C", "2i", 0.4291, 0.2459, 0.8312], ["C", "2i", 0.436, 0.7253, 0.0585], ["C", "2i", 0.4498, 0.4982, 0.2562], ["H", "2i", 0.0091, 0.4011, 0.6788], ["H", "2i", 0.0409, 0.1937, 0.6945], ["H", "2i", 0.087, 0.9404, 0.9207], ["H", "2i", 0.2384, 0.8107, 0.74], ["H", "2i", 0.2108, 0.3619, 0.1345], ["H", "2i", 0.2628, 0.9841, 0.1204], ["H", "2i", 0.2969, 0.4407, 0.5448], ["H", "2i", 0.3319, 0.1344, 0.8246], ["H", "2i", 0.4607, 0.0432, 0.3336], ["H", "2i", 0.4582, 0.408, 0.3336], ["H", "2i", 0.4895, 0.1992, 0.5279], ["O", "2i", 0.2478, 0.7151, 0.5077], ["N", "2i", 0.3393, 0.1945, 0.5338], ["F", "2i", 0.178, 0.5635, 0.9372], ["F", "2i", 0.4288, 0.8336, 0.9591]], "relaxed_in": "r²SCAN+rVV10", "starting_structure": "a measured one from the Crystallography Open Database"}, "values": {"electron_mass_mₑ": 6.6, "electron_masses_by_direction_mₑ": {"at 3° from the normal to the ac plane": 3.9, "at 11° from a": 6.9, "at 11° from the normal to the ab plane": 20}, "electron_density_of_states_mass_mₑ": 5.2, "effective_density_of_conduction_states_at_300_K_per_cm3": 3e+20, "conduction_bottom_at": "zone-boundary point k = (0, 0.5, 0)", "distance_to_the_next_conduction_band_eV": 0.16, "hole_mass_mₑ": 13, "hole_masses_by_direction_mₑ": {"at 13° from b": 6.6, "at 13° from c": 18, "at 4° from the normal to the bc plane": 34}, "hole_density_of_states_mass_mₑ": 10, "effective_density_of_valence_states_at_300_K_per_cm3": 8.5e+20, "valence_top_at": "near k = (0.29, 0.38, −0.47)", "distance_to_the_next_valence_band_eV": 0.01}, "ground_state": {"method": "r²SCAN+rVV10", "program": "dft", "energy_above_hull_meV_per_atom": 256, "magnetic_order": "none"}, "notes_on_the_results": {"notes": ["The remaining notes are on the crystal's structure and ground state.", "Its volume ends 8% smaller than in the measured structure from which it began. The calculation leaves out thermal and zero-point expansion."], "on_the_method": {"known_error": "We have no test on crystals of molecules or on bands as narrow as its electrons' and holes', whose masses depend strongly on the functional, and whose real carriers often hop as small polarons."}}, "run_times": {"this_property": ["r²SCAN+rVV10 single point with band energies, 6 runs (60 atoms, 18 k-points): from 10 s (bands at 1 k-point) to 39 s (bands at 320 k-points) on 16 vCPUs (AMD EPYC), summing to 2.5 min.", "BoltzTraP2, band interpolation and Boltzmann transport (60 atoms, 4 bands, 355 irreducible k-points): 3 s on 4 vCPUs (AMD EPYC).", "Together these used 40 vCPU-minutes."]}}